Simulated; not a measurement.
{"formula": "NbCrAlC", "space_group": "P6_3mc", "property": "plasma frequency and Fermi velocity", "method": {"name": "r²SCAN", "program": "The DFT code and BoltzTraP2 26.3.1", "known_error": "In our tests on 28 metals, its plasma frequencies missed the measured ones by 13% in the median and were mostly too high, most of all in the magnets Fe and FeSn, at 1.7 and 2.6 times the measured."}, "notes": ["BoltzTraP2 interpolated the bands from 243 irreducible k-points. The sums over the Fermi surface are at 300 K, without spin–orbit coupling, averaged over magnetic domains. The plasma frequency is Drude's, unscreened. All electrons are taken to have one mean free path λ, which isn't calculated. Correlations that make electrons heavier are left out.", "These are the figures of the magnetic order that is given, and can change much with that order.", "The remaining notes are on the crystal's structure and ground state.", "r²SCAN puts the magnetic metals Cr, Fe and Co too low in energy beside many of their compounds, so one that has been made can seem unstable, most of all where that element is among its competing phases.", "r²SCAN can give a metal moments that are too large, or that the real one lacks, and can choose the wrong order."], "caution": "The crystal's structure or ground state is in some doubt; see the notes after the results.", "structure": {"cell": {"a": 3.013, "c": 13.493}, "sites": [["Nb", "2b", "1/3", "2/3", 0], ["Cr", "2b", "1/3", "2/3", 0.3278], ["Al", "2b", "1/3", "2/3", 0.6688], ["C", "2a", 0, 0, 0.4009]], "relaxed_in": "r²SCAN", "starting_structure": "a calculated one from the Open Quantum Materials Database"}, "values": {"plasma_frequency_eV": 1.86, "rms_fermi_velocity_1e5_m_per_s": 2.29, "resistivity_times_mean_free_path_1e-16_ohm_m2": 36.3, "lowest_plasma_frequency_eV": 1.35, "highest_plasma_frequency_eV": 2.06, "resistivity_times_mean_free_path_along_best_axis_1e-16_ohm_m2": 30.9, "resistivity_times_mean_free_path_along_worst_axis_1e-16_ohm_m2": 55.2}, "ground_state": {"method": "r²SCAN", "program": "dft", "energy_above_hull_meV_per_atom": 135, "magnetic_order": "antiferromagnetic"}, "notes_on_the_results": {"notes": ["The plasma frequency is 2.06 eV in the ab plane and 1.35 along c, with a root mean square of 1.86. On their own k-mesh, these sums have 0.33 states per eV and atom at the Fermi level.", "The resistivity times λ is 30.9 × 10⁻¹⁶ Ω m² in the ab plane and 55.2 along c, with a harmonic mean of 36.3.", "The remaining notes are on the crystal's structure and ground state.", "A non-collinear magnetic order, of which none was calculated, is likely to be lower.", "In its magnetic order, a distortion shifts atoms by up to 0.03 Å, which is averaged out in the structure that is given."]}, "run_times": {"this_property": ["r²SCAN single point with band energies, 5 runs (32 atoms, 256 k-points, spin-polarised): from 66 s (bands at 105 k-points) to 2.9 min (bands at 320 k-points) on 16 vCPUs, summing to 10 min.", "BoltzTraP2, band interpolation and Boltzmann transport, 3 runs (32 atoms): from 4 s (32 bands, 243 irreducible k-points) to 5 s (30 bands, 105 irreducible k-points) on 4 vCPUs (AMD EPYC), summing to 14 s.", "Together these used 2.7 vCPU-hours."]}}